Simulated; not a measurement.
{"formula": "Cs6ICl5", "space_group": "C2/m", "property": "spin–orbit splittings at the band edges", "method": {"name": "r²SCAN with spin–orbit coupling", "program": "dft", "known_error": "In our tests on 11 semiconductors with no atom heavier than tellurium, r²SCAN's split-off energies were typically 5% under the measured ones (in Carrier and Wei, arXiv:cond-mat/0403409), while its gaps are usually too narrow, and its spin splittings have had only one test against measurement (Sakano et al., arXiv:1205.3005)."}, "notes": ["The bands, and so the gap, were made self-consistent with spin–orbit coupling, with no atom moved.", "The crystal has an inversion, which with time reversal keeps every level twofold, so no band's spins are split.", "The remaining notes are on the crystal's structure and ground state.", "The gap of a halide in r²SCAN+rVV10 is typically 25 to 35% too narrow, by our tests.", "With spin–orbit coupling a gap in r²SCAN+rVV10 is usually too narrow, so it needn't be nearer the real one than the gap without."], "values": {"r²SCAN_gap_without_the_coupling_eV": 4.91, "r²SCAN_gap_with_the_coupling_eV": 4.67, "valence_top_at": "Γ", "conduction_bottom_at": "Γ", "valence_spin_splitting_meV": 0, "valence_spin_splitting_coefficient_α_eV_Å": 0, "conduction_spin_splitting_meV": 0, "conduction_spin_splitting_coefficient_α_eV_Å": 0}, "structure": {"cell": {"a": 8.64, "b": 14.961, "c": 8.636, "beta": 109.65}, "sites": [["Cs", "4i", 0.2666, 0, 0.7419], ["Cs", "8j", 0.236, 0.3235, 0.7396], ["I", "2a", 0, 0, 0], ["Cl", "2d", 0, 0.5, 0.5], ["Cl", "4g", 0, 0.3315, 0], ["Cl", "4h", 0, 0.1595, 0.5]], "relaxed_in": "r²SCAN+rVV10", "starting_structure": "a calculated one from the Alexandria database"}, "ground_state": {"method": "r²SCAN+rVV10", "program": "dft", "energy_above_hull_meV_per_atom": 51, "magnetic_order": "none"}, "notes_on_the_results": {"notes": ["Without the coupling, the valence edge at Γ has three levels within 58 meV. With it, the second pair of levels there lies 39 meV lower than the first, and the third 781 meV lower. The closest fit to one threefold level has a split-off energy of 760 meV. That doesn't count as a value, since without the coupling another level lies 616 meV lower, and the coupling here may be strong enough to mingle the two.", "Without the coupling, the conduction edge isn't a threefold level that lies clear of the other bands, so it gets no split-off energy."]}, "run_times": {"this_property": ["r²SCAN single point (12 atoms, 3×3×3 k-mesh): 15 s on 4 vCPUs (Intel Xeon).", "r²SCAN single point (12 atoms, 100 k-points): 15 s on 16 vCPUs (Intel Xeon).", "r²SCAN single point with band energies, 2 runs (12 atoms, 3×3×3 k-mesh): 13 s (bands at 40 k-points) and 15 s (bands at 75 k-points) on 16 vCPUs (Intel Xeon).", "r²SCAN+SOC single point with band energies (12 atoms, 3×3×3 k-mesh, with a search for the band edges over many further k-points): 33 s on 16 vCPUs (Intel Xeon).", "Together these used 21 vCPU-minutes."]}}